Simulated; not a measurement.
{"formula": "TcBr3", "space_group": "P6_3/mcm", "property": "band gap and magnetic moments under pressure", "method": {"name": "r²SCAN+rVV10, from cells of slightly less and more volume with the shape and atoms relaxed, at 0 K", "program": "dft", "known_error": "In our tests of r²SCAN on nine mostly stiff crystals without moments, the gap's dE/d ln V was on average 1.0 eV from the measured one and its dE/dP 7 meV per GPa, though a soft crystal's error per GPa can be many times that, and those tests say nothing of a magnet's slopes."}, "notes": ["Its molecules, chains or layers are only weakly bound to one another, so the modulus, and any slope per GPa, is rough.", "The remaining notes are on the crystal's structure and ground state.", "A real form can lie above another if it is made at high pressure or temperature. DFT can also misrank two forms, as r²SCAN puts rutile above anatase, and hcp Co above bcc.", "Without a U, the gap in r²SCAN+rVV10 of a compound with moments on an open d shell can be several times too narrow.", "r²SCAN+rVV10 can choose the wrong magnetic order, or give one to a crystal that really has none."], "caution": "Some of these results are doubtful; see the notes after them.", "structure": {"cell": {"a": 6.457, "c": 6.133}, "sites": [["Tc", "2b", 0, 0, 0], ["Br", "6g", 0.3132, 0, 0.25]], "relaxed_in": "r²SCAN+rVV10", "starting_structure": "a calculated one from the Materials Project"}, "values": {"gap_slope_with_pressure_meV_per_GPa": -41.8, "gap_slope_with_log_volume_eV": 0.63, "least_direct_gap_slope_with_log_volume_eV": 0.78, "log_moment_slope_with_log_volume": 0.23, "hydrostatic_bulk_modulus_GPa": 15.2}, "ground_state": {"method": "r²SCAN+rVV10", "program": "dft", "energy_above_hull_meV_per_atom": 37, "band_gap_eV": 0.09, "magnetic_order": "antiferromagnetic"}, "notes_on_the_results": {"notes": ["With 1% less and more volume (steps of 0.01 in ln V), and the shape and atoms relaxed, in the same magnetic order, the pressure changes by +0.16 and −0.14 GPa, which is a bulk modulus of 15.2 GPa. Each 1% of volume changes a by 0.43% and c by 0.14%.", "The r²SCAN+rVV10 gap changes by −6 meV when squeezed and by +7 meV when stretched, so dE/d ln V is 0.63 eV and dE/dP is −41.8 meV per GPa.", "The least direct gap changes by −8 meV when squeezed and by +8 meV when stretched, so its dE/d ln V is 0.78 eV and its dE/dP is −51.2 meV per GPa.", "The integral of the spin density's size, which is 0.50 μB per atom, changes by −0.24% when squeezed and by +0.22% when stretched, so d ln m/d ln V is 0.23.", "Its elastic constants didn't settle whether the structure is mechanically stable, and these results are for it with its symmetry kept.", "A slope of under 1 eV in the volume is within the method's error, so even its sign is unsure.", "The remaining notes are on the crystal's structure and ground state.", "Another structure of this formula, one built by analogy with a form of TcCl₃, in space group R-3m, lies 27 meV per atom below the crystal.", "In its magnetic order, a distortion strains the crystal by up to 0.5% and shifts atoms by up to 0.05 Å, which is averaged out in the structure that is given."]}, "run_times": {"this_property": ["r²SCAN+rVV10 relaxation in a fixed cell, 6 runs (16 atoms, 256 k-points, spin-polarised): from 34 s (1 step) to 1.9 min (5 steps) on 16 vCPUs (AMD EPYC), summing to 6.5 min.", "r²SCAN+rVV10 single point with band energies, 3 runs (16 atoms, 256 k-points, bands at 109 k-points, spin-polarised): 57 to 78 s each on 16 vCPUs (AMD EPYC), summing to 3.4 min.", "Together these used 2.6 vCPU-hours."]}}